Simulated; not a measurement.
{"formula": "MnH10As4O16", "space_group": "P-1", "property": "relaxed structure and formation energy", "method": {"name": "r²SCAN+U+rVV10 (U = 1.7 eV on Mn)", "program": "dft", "known_error": "On molecular and organic crystals with hydrogen in our tests, none with a Hubbard U, it put 14 formation energies 0.1 eV per atom below their measured enthalpies, and made volumes 5% too small, on average. Its competing phases and elements may have used any of our builds. Put on one zero, their energies agreed within 0.13 meV per atom in nine of ten, but about one magnetic run in fifty ended in another state."}, "notes": ["The hull is built from a list of measured and predicted phases of these elements, in the same method. Most of those were relaxed by a learned potential and then loosely by DFT, which in a few left the potential's cell as it was.", "The energies of the metals with a U, and of O₂, F₂ and Cl₂, each have a shift that is fitted to measured formation enthalpies.", "The formation energy leaves out zero-point energy, which matters with so much hydrogen.", "A label such as H1 counts that element's sites, in the structure's order.", "Our list of phases has no other structure of this formula, so none was compared.", "Its gap is called direct or indirect in the zone of the magnetic cell, which is twice as large as the crystal's primitive cell and folds its bands.", "In our tests on oxides of divalent Mn or Ni, the gap in r²SCAN with a U was mostly too narrow, by up to 1.8 eV.", "r²SCAN+U+rVV10 can choose the wrong magnetic order, or give one to a crystal that really has none."], "values": {"formation_energy_eV_per_atom": -1.286, "energy_above_hull_meV_per_atom": 18, "band_gap_eV": 2.7, "gap_is_direct": false, "least_direct_gap_eV": 2.72, "density_g_per_cm3": 3.16, "volume_Å3_per_atom": 10.53, "magnetic_order": "antiferromagnetic", "kind_of_order_is_decided_in_this_method": true, "net_moment_μB_per_formula_unit": 0.0, "dimensions_of_bonding": 1, "is_polar": false, "nearest_neighbours_Å": {"H–O": 0.99, "As–O": 1.66, "Mn–O": 2.14}, "neighbours": {"Mn": "6 O (2 at 2.14, 2 at 2.17 and 2 at 2.19 Å) [MnO₆ octahedron]", "H1": "1 O at 1.04 Å, facing 1 O at 1.47 Å (O–H···O 175°)", "H2 and H5": "1 O at 0.99 Å, facing 1 O at 1.75 to 1.78 Å (O–H···O 158 to 167°)", "H3 and H4": "1 O at 1.01 Å, facing 1 O at 1.56 to 1.63 Å (O–H···O 167 to 171°)", "As1 and As2": "4 O at 1.66 to 1.73 Å [AsO₄ tetrahedron, angles 105 to 117°]", "O1, O3, O5, O7 and O8": "1 H at 0.99 to 1.04 Å and 1 As at 1.69 to 1.73 Å", "O2, O4 and O6": "1 H at 1.47 to 1.63 Å (bonded to another atom), 1 As at 1.66 to 1.67 Å and 1 Mn at 2.14 to 2.19 Å (As–O–Mn 126 to 131°)"}, "lowest_mixture_of_other_formulas": [{"formula": "H5As3O10", "space_group": "P-1", "share_of_atoms": 0.387, "formation_energy_eV_per_atom": -1.231, "structure_is_from": "the Materials Project"}, {"formula": "H2O", "space_group": "R-3", "share_of_atoms": 0.323, "formation_energy_eV_per_atom": -1.085, "structure_is_from": "the Materials Project"}, {"formula": "MnAs2O6", "space_group": "P-31m", "share_of_atoms": 0.29, "formation_energy_eV_per_atom": -1.645, "structure_is_from": "the Materials Project"}], "energy_above_that_mixture_meV_per_atom": 18}, "structure": {"cell": {"a": 5.516, "b": 7.324, "c": 8.308, "alpha": 99.27, "beta": 99.06, "gamma": 92.28}, "sites": [["Mn", "1a", 0, 0, 0], ["H", "2i", 0.0028, 0.3597, 0.2497], ["H", "2i", 0.2199, 0.1398, 0.5715], ["H", "2i", 0.3452, 0.3274, 0.956], ["H", "2i", 0.3842, 0.9038, 0.2682], ["H", "2i", 0.4084, 0.415, 0.3629], ["As", "2i", 0.0384, 0.3289, 0.7434], ["As", "2i", 0.4244, 0.8288, 0.7722], ["O", "2i", 0.0963, 0.2309, 0.5522], ["O", "2i", 0.14, 0.8172, 0.8143], ["O", "2i", 0.1149, 0.4811, 0.2895], ["O", "2i", 0.1252, 0.8176, 0.177], ["O", "2i", 0.3089, 0.4097, 0.8705], ["O", "2i", 0.347, 0.1655, 0.0697], ["O", "2i", 0.4368, 0.6466, 0.6155], ["O", "2i", 0.4517, 0.0259, 0.6849]], "relaxed_in": "r²SCAN+U+rVV10 (U = 1.7 eV on Mn)", "before_relaxation": {"source": "a calculated one from the Open Quantum Materials Database", "space_group": "P-1", "cell": {"a": 5.473, "b": 7.32, "c": 8.265, "alpha": 99.63, "beta": 98.98, "gamma": 92.5}, "sites": [["Mn", "1a", 0, 0, 0], ["H", "2i", 0.0083, 0.3566, 0.249], ["H", "2i", 0.2212, 0.1328, 0.5698], ["H", "2i", 0.3433, 0.3227, 0.9586], ["H", "2i", 0.3829, 0.9071, 0.2704], ["H", "2i", 0.407, 0.4263, 0.3611], ["As", "2i", 0.0329, 0.326, 0.7411], ["As", "2i", 0.4187, 0.8227, 0.7689], ["O", "2i", 0.0956, 0.2247, 0.5466], ["O", "2i", 0.126, 0.811, 0.811], ["O", "2i", 0.1266, 0.483, 0.2902], ["O", "2i", 0.1358, 0.8256, 0.1799], ["O", "2i", 0.3056, 0.4105, 0.8743], ["O", "2i", 0.3523, 0.166, 0.0654], ["O", "2i", 0.433, 0.6342, 0.613], ["O", "2i", 0.4469, 0.0207, 0.6783]]}}, "notes_on_the_results": {"notes": ["DFT reaches this structure both by itself and after a learned potential has taken the relaxation's first steps. No distortion of lower symmetry was looked for, except any that an order of spins or orbitals brings, so the crystal may be unstable against one.", "Through its 6 O, Mn shares corners with 6 As. Through its 4 O, As1 shares a corner with 1 Mn. Through its 4 O, As2 shares corners with 2 Mn.", "The strongest bonds, judged by their lengths, form chains, and the shortest contact between those is H–O at 1.47 Å. Between atoms other than H it is O–O at 2.50 Å.", "The formation energy is relative to Mn's fitted energy, H₂ molecules, grey As and O₂'s fitted energy.", "The relaxed crystal is itself among the listed phases, one from OQMD.", "Occupations of the d shells' natural orbitals, out of 1 for each spin, with U = 1.7 eV on Mn: Mn, majority 1.00 × 3, 0.98 × 2 and minority 0.09, 0.08, 0.03, 0.02 × 2."]}, "run_times": {"relaxation_and_ground_state": ["The learned potential PET-OMat, first guess at the structure, which DFT may not use (31 atoms): 13 s on 4 vCPUs (AMD EPYC).", "r²SCAN+U+rVV10 single point, 14 runs (spin-polarised): from 8 s to 17 s (both of those: 62 atoms, 12 k-points, light settings) on 16 vCPUs, summing to 3.0 min.", "r²SCAN+U+rVV10 relaxation, 6 runs (spin-polarised): from 19 s (31 atoms, 36 k-points, 2 steps) to 72 s (62 atoms, 72 k-points, 2 steps) on 16 vCPUs, summing to 4.4 min.", "r²SCAN+U+rVV10 single point with band energies, 2 runs (62 atoms, 72 k-points, spin-polarised): 2.1 min (bands at 52 k-points) and 2.6 min (bands at 97 k-points) on 16 vCPUs (Intel Xeon).", "Together these used 3.2 vCPU-hours."]}}